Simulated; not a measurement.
{"formula": "Ba3SnN", "space_group": "P6_3/mmc", "property": "Bader charges", "method": {"name": "r²SCAN+rVV10, with Bader's analysis of the density", "program": "our DFT code", "known_error": "In our tests on over 100 crystals, our DFT code's and VASP's mean charges of an element differed by 0.01 e in the median, and by about 0.3 e at most, in perchlorates, where our DFT code's match a calculation with all the electrons."}, "notes": ["A Bader charge is not an oxidation state: in a salt it's usually smaller, and in an alloy it also counts how the atoms share the space.", "Our own script averages the atoms' charges, and gives any maximum of the density on a bond between two like atoms of a non-metal or metalloid to those atoms.", "Electrons between the atoms, as in an electride, count as an atom's unless the density has a maximum there.", "The values leave out spin–orbit coupling."], "caution": "The crystal's structure or ground state is in some doubt; see the notes after the results.", "structure": {"cell": {"a": 7.641, "c": 6.657}, "sites": [["Ba", "6h", 0.8417, 0.6834, 0.25], ["Sn", "2c", "1/3", "2/3", 0.25], ["N", "2a", 0, 0, 0]], "relaxed_in": "r²SCAN+rVV10", "starting_structure": "a calculated one, made by putting other elements into a structure from the Materials Project or the Crystallography Open Database and relaxing it with the learned potential PET-OMat"}, "values": {"mean_charges_e": {"Ba": 1.19, "Sn": -1.8, "N": -1.76}, "mean_basin_volumes_Å3": {"Ba": 30.1, "Sn": 60.4, "N": 17.5}}, "ground_state": {"method": "r²SCAN+rVV10", "program": "our DFT code", "energy_above_hull_meV_per_atom": 13, "magnetic_order": "ferromagnetic"}, "notes_on_the_results": {"notes": ["The remaining notes are on the crystal's structure and ground state.", "DFT often gives a metal weak moments that the real one lacks, so this one's may not be real."]}, "run_times": {"this_property": ["Our DFT code, r²SCAN+rVV10 single point with Bader charges (10 atoms, 384 k-points, spin-polarised): 40 s on 16 vCPUs (AMD EPYC)."]}}